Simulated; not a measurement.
{"formula": "AgRhS2", "space_group": "P3m1", "property": "spin–orbit splittings at the band edges", "method": {"name": "r²SCAN with spin–orbit coupling", "program": "dft", "known_error": "In our tests on 11 semiconductors with no atom heavier than tellurium, r²SCAN's split-off energies were typically 5% under the measured ones (in Carrier and Wei, arXiv:cond-mat/0403409), while its gaps are usually too narrow, and its spin splittings have had only one test against measurement (Sakano et al., arXiv:1205.3005)."}, "notes": ["The bands, and so the gap, were made self-consistent with spin–orbit coupling, with no atom moved.", "Coordinates of k are in the reciprocal axes of the conventional cell.", "The remaining notes are on the crystal's structure and ground state.", "r²SCAN puts Cu's and Ag's filled d levels too high, so such a compound's gap is typically 0.6 to 1.1 eV too narrow, and can close."], "caution": "The crystal's structure or ground state is in some doubt; see the notes after the results.", "values": {"r²SCAN_gap_without_the_coupling_eV": 0.81, "r²SCAN_gap_with_the_coupling_eV": 0.75, "valence_top_at": "near k = (0.12, 0.13, 0.5)", "conduction_bottom_at": "near k = (0.3, 0, 0.34)", "valence_spin_splitting_meV": 75, "conduction_spin_splitting_meV": 55}, "structure": {"cell": {"a": 3.504, "c": 6.822}, "sites": [["Ag", "1a", 0, 0, 0], ["Rh", "1b", "1/3", "2/3", 0.4711], ["S", "1a", 0, 0, 0.644], ["S", "1c", "2/3", "1/3", 0.275]], "relaxed_in": "r²SCAN", "starting_structure": "a calculated one from the Alexandria database"}, "ground_state": {"method": "r²SCAN", "program": "dft", "energy_above_hull_meV_per_atom": 60, "magnetic_order": "none"}, "notes_on_the_results": {"notes": ["Without the coupling, neither edge is a threefold level that lies clear of the other bands, so no split-off energy is given.", "Spins at the valence edge: the band's two branches lie 75 meV apart. The edge is a valley away from the k-points at which time reversal makes them meet, so it has no linear coefficient. Of such points the band comes nearest to the edge at Γ, 297 meV lower, near which its branches part by 2αk, with α of 0.08 eV Å along [0 0 1] and next to nothing across it.", "Spins at the conduction edge: the band's two branches lie 55 meV apart. The edge is a valley away from the k-points at which time reversal makes them meet, so it has no linear coefficient.", "The remaining notes are on the crystal's structure and ground state.", "The crystal lies 60 meV per atom above another structure of this formula, one from OQMD in space group P2_1/m."]}, "run_times": {"this_property": ["r²SCAN+SOC single point with band energies (4 atoms, 243 k-points, with a search for the band edges over many further k-points): 6 s on 16 vCPUs (Intel Xeon)."]}}